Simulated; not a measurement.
{"formula": "MoSi2", "space_group": "I4/mmm", "property": "core-level shift in X-ray photoemission", "of": {"line": "Si 2p", "reference": "silicon, in space group 227"}, "method": {"name": "r²SCAN without spin–orbit coupling, with a core electron taken out of one atom in a supercell of 27 atoms, and the valence electrons relaxed (ΔSCF). Our own script subtracts the reference crystal's result", "program": "VASP 6.6.1, with our DFT code and pydefect 0.10.1 for a charged supercell's images", "known_error": "In our tests on 43 lines of metals it missed the measured shifts by 0.3 eV on average, and Pd's and Pt's in intermetallics were about 0.6 too high."}, "notes": ["The reference is counted from its valence band's top, so the shift is higher than it would be from its Fermi level, by up to its gap. The reference's hole is corrected for its periodic images, and that is subtracted with it.", "A positive shift is a higher binding energy than the reference's. The initial-state part is from the level's depth in the ground state, and the screening part is positive where the hole is screened less well than in the reference. Satellites, vibrations and surfaces are left out.", "The level's depth is from the crystal's own cell, and the screening part from two runs of the supercell with the same settings, with the hole and without. There the hole's atom is a species of its own, and the others may have softer PAW files.", "The reference was calculated at its measured structure."], "caution": "Some of these results are doubtful; see the notes after them.", "structure": {"cell": {"a": 3.202, "c": 7.819}, "sites": [["Mo", "2a", 0, 0, 0], ["Si", "4e", 0, 0, 0.3353]], "relaxed_in": "r²SCAN", "starting_structure": "a measured one from the Crystallography Open Database"}, "values": {"binding_energy_from_the_fermi_level_eV": 99.42, "binding_energy_shift_eV": 0.63, "initial_state_part_eV": 0.92, "screening_part_eV": -0.28, "counted_from": "the Fermi level", "reference_counted_from": "the valence band's top"}, "ground_state": {"method": "r²SCAN", "program": "our DFT code", "energy_above_hull_meV_per_atom": 0, "magnetic_order": "none"}, "notes_on_the_results": {"notes": ["The crystal has too few states at the Fermi level to take the hole's electron, so the supercell is left charged, with no correction for that. The energies may be too low by 0.1 to 0.3 eV."]}, "run_times": {"this_property": ["Our DFT code, r²SCAN DFPT permittivity and Born charges with their ground state (2 atoms, 9×9×9 k-mesh, 9×9×9 k-mesh for the density and further k-points of its own for the field's response): 3 s on 4 vCPUs (AMD EPYC).", "pydefect, image-charge correction: 2 s on 4 vCPUs (AMD EPYC).", "Its runs, timed or not, include those on its reference."]}}